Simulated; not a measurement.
{"kind": "the pinning of a ferroelectric domain wall by a point defect", "material": "ZrO₂", "phase": "the polar orthorhombic phase (Pca2₁), with its long axis a, its polar and spacer layers of oxygen stacked along b, and its polar axis c. Its non-polar parent is taken as the cubic fluorite", "condition": "on its own relaxed lattice", "wall": "180° wall on (010), with the tetragonal pattern kept and the polar layers in register", "domains": "B is A under the operation (−a,b,−c) about a cation's site of the cubic fluorite. The tetragonal pattern is the oxygen columns' alternating shift along a.", "route": "As the wall moves, each oxygen stays within its own tetrahedron of cations.", "defect": "Gd in place of Zr, with a charge of −1", "site": "at (0, 0, 0) of the non-polar parent's cell", "method": "Plane-wave PAW DFT at 0 K, with no applied field and no zero-point energy, in our DFT code, whose builds are named with the runs below. The main method is r²SCAN+rVV10, on whose forces the structures were relaxed. The periodic cell has 264 sites and two walls, and is 56 Å long. Its vectors are held at the clean cell's, midway through a step. The defect repeats every 7.3 Å along the wall, one to 54 Å², and every energy is for that area. A uniform background balances its charge, with no correction. Its images make a charged sheet, whose field can attract a wall that is more polarisable than a domain. One wall was put at 4 places, 5.1 Å apart. At each, the defect began on its own site, wherever the switching had carried that, and its diffusion wasn't searched. Deep in a domain the defect lies 16.5 Å or more from either wall. Each time DFT relaxed it, the learned potential PET-MAD then relaxed 11 shaken copies, and DFT tried the lowest other forms that it found, and those from the wall's other places, if any. PET-MAD also relaxed up to 8 starts each time with one nearby oxygen moved by about 1 Å. DFT tried up to three low forms from those, and any like forms from the other places, short of a hop, which lowered none of the structures. A wall's stated distance leaves out any slide or lean of under a fifth of a step. At its lowest place, the host's moves and any empty site count from a clean cell whose wall lies only about there, which can shift them by 0.1 Å or more. A climbing elastic band joins each place to the next. It began on the clean wall's path, and on another too where PET-MAD found a lower one from other orders of the moving rows. The values in r²SCAN, PBEsol, LDA and HSE06 are single points on the main method's structures, stretched to each one's own lattice, which tend to agree better than separate relaxations would. At this wall the LDA can favour the form halfway through a step, where it usually has no point. So its barriers, which count from a band's ends, can lie far under its highest climbs, as they did by 21 to 69% in three alloys that are rich in Zr. Our DFT code's energies are on a shifted 2×2×1 k-mesh, at a cutoff of 540 eV (510 in HSE06). Its search for lower electronic states was on for each of those points, which were closed shells, without spin. Gd's 4f shell is held in the core, as in a 3+ ion.", "numerical_checks": "For 55 cases in AlN, GaN and ZnO, a cell of 1.5 or 2 times the area, with longer columns, changed 54 bindings by 0.012 eV on average (7% of their mean size, and 0.15 eV at most, though some under 0.04 eV rose by half or more), and one by 0.22 eV, or 46% (GaN's N vacancy with a charge of +3, which took another form in the wider cell). But the barrier through the defect, less the clean wall's, fell in 46 of the 47 that have one, on average by about 100% of its mean size, and in nine enough to change its sign. For three defects in PbTiO₃, at 2.25 times the area, those two changes were 27% and 87%. For six at HfO₂'s Pbca wall, at twice the area, they were 7% and 104%, and for a charged vacancy the second changed sign. At another of HfO₂'s (010) walls three bindings fell by 8 to 38%, most for a charged vacancy that had held the wall partway through a step. So barriers, and such bindings, hold only for the cell that is named. Other walls of fluorites, and the niobates, hadn't been compared so. In 16 cases VASP's bindings on the same structures differed by 4% on average. Three times as many shaken copies changed none of 15 defects in AlN, HfO₂ and PbTiO₃ by over 1 meV, but shakes can miss a lower form altogether. Only fluorites can have had such starts, and the method says if they did. ", "series": ["The 180° wall on (010), with the tetragonal pattern kept and the polar layers in register, moving so that each oxygen stays within its own tetrahedron of cations, in ZrO₂, on its own relaxed lattice, with a defect at (0, 0, 0) of the non-polar parent's cell, in a supercell of 264 sites, changing the defect", "The 180° wall on (010), with the tetragonal pattern kept and the polar layers in register, moving so that each oxygen stays within its own tetrahedron of cations, with Gd in place of a cation, with a charge of −1, at (0, 0, 0) of the non-polar parent's cell, in a supercell of 264 sites, changing the crystal"], "lab_check": "No measured wall energy, barrier or binding energy was found for HfO₂ or ZrO₂, so these values are unchecked. Of the first twelve 180° walls calculated in Hf₀.₅Zr₀.₅O₂, the main method's lowest is the one that is locally Pbca, which is the one that has been imaged (PMC8814215). That is a weak test, since earlier calculations agree. A preprint's line scans find more La at two of HfO₂'s walls than in the domains (arXiv:2603.15041), and our mark, set beforehand, was that La paired with a vacancy binds by over 0.05 eV at more than half of the walls. It does so at four of the six that were calculated, one of them by only 0.07 eV, and the other two give no binding, since the vacancy hops. That too is weak, as it tests only a sign, and our rule for telling a hop was settled after those runs.", "doubts": ["Some of these results are doubtful; see the notes after them."], "frame": "The wall lies in the xy plane, with the domain A above it and B below, and a step moves it upwards, so that B grows. From the non-polar parent, A's cations are shifted against its anions towards +x, and B's towards −x, and at a 90° wall both towards +z as well. A row is a line of atoms along x.", "meanings": "The binding energy is how far the lowest of the wall's places lies below the defect deep in the domain that it prefers. It's about zero or negative for a defect that repels the wall. The highest climb is the largest rise from any place to a later one as the wall passes, where steps beyond those calculated are taken to have the clean barrier.", "binding_energy_eV": {"r²SCAN+rVV10": 0.177, "r²SCAN": 0.161, "PBEsol": 0.187, "LDA": 0.236, "HSE06": 0.181}, "energy_deep_in_B_less_that_deep_in_A_eV": {"r²SCAN+rVV10": 0.0, "r²SCAN": -0.001, "PBEsol": 0.0, "LDA": 0.001, "HSE06": -0.001}, "clean_wall's_barrier_eV": {"r²SCAN+rVV10": 0.096, "r²SCAN": 0.056, "PBEsol": 0.098, "LDA": 0.174, "HSE06": 0.041}, "barrier_of_the_step_through_the_defect_upwards_and_downwards_eV": {"r²SCAN+rVV10": [0.198, 0.081], "r²SCAN": [0.19, 0.091], "PBEsol": [0.203, 0.081], "LDA": [0.193, 0.028], "HSE06": [0.195, 0.089]}, "highest_climb_to_pass_the_defect_upwards_and_downwards_eV": {"r²SCAN+rVV10": [0.272, 0.342], "r²SCAN": [0.232, 0.309], "PBEsol": [0.286, 0.345], "LDA": [0.411, 0.41], "HSE06": [0.241, 0.314]}, "agreement": "The methods agree on the sign of the defect's binding energy to the wall, and span 32% of the largest value. The methods disagree on the sign of the barrier of the step through the defect, as the mean of its two directions, less the clean wall's, and span 163% of the largest value. The methods agree on the sign of the highest climb to pass the defect, in the harder direction, less the clean wall's barrier, and span 14% of the largest value.", "as_the_wall_passes": {"states": ["defect deep in A", "wall 8.5 Å below the defect", "top of band 1", "wall 1.3 Å below the defect", "top of band 2", "wall 3.7 Å above the defect", "top of band 3", "wall 8.8 Å above the defect", "defect deep in B"], "energies_eV": {"r²SCAN+rVV10": [0.0, 0.073, 0.165, -0.177, 0.021, -0.059, 0.089, -0.026, 0.0], "r²SCAN": [0.0, 0.032, 0.147, -0.162, 0.028, -0.063, 0.07, -0.025, -0.001], "PBEsol": [0.0, 0.069, 0.157, -0.187, 0.016, -0.065, 0.094, -0.026, 0.0], "LDA": [0.0, 0.156, 0.153, -0.236, -0.043, -0.071, 0.109, -0.029, 0.001], "HSE06": [0.0, 0.015, 0.131, -0.183, 0.012, -0.077, 0.058, -0.027, -0.001]}}, "in_r²SCAN+rVV10": {"clean_wall_energy_mJ_per_m2": 309, "single_domain": {"lattice_Å": {"a": 5.271, "b": 5.06, "c": 5.083}, "change_of_polarisation_as_the_wall_passes_by_Berry_phases_µC_per_cm2": 107.4}, "deep_in_A": {"Gd in place of Zr": {"distances_to_the_nearest_counter_ions_Å": [2.19, 2.25, 2.31, 2.32, 2.33, 2.34, 2.38, 3.16], "Bader_charge": 2.21}, "furthest_move_of_a_host_atom": "O, by 0.22 Å"}, "deep_in_B": {"Gd in place of Zr": {"distances_to_the_nearest_counter_ions_Å": [2.19, 2.25, 2.31, 2.32, 2.33, 2.34, 2.38, 3.16], "Bader_charge": 2.21}, "furthest_move_of_a_host_atom": "O, by 0.22 Å"}, "at_the_lowest_of_the_wall's_places": {"Gd in place of Zr": {"distances_to_the_nearest_counter_ions_Å": [2.23, 2.27, 2.27, 2.29, 2.41, 2.42, 2.45, 2.47], "Bader_charge": 2.21}, "furthest_move_of_a_host_atom": "O, by 0.22 Å"}}, "from_the_last_filled_level_to_the_first_empty_one_on_the_k-mesh_deep_in_A_deep_in_B_and_at_the_lowest_place_eV": {"about": "The charged sheet bends the bands across this cell, which can narrow these by 1 eV or more, and in a squat cell its images can widen them. So they're neither the crystal's gap nor a lone defect's level.", "r²SCAN+rVV10": [4.14, 4.14, 3.99], "HSE06": [5.2, 5.2, 5.05], "with_the_walls_and_no_defect": {"r²SCAN+rVV10": 4.56, "HSE06": 5.69}}, "structure_in_r²SCAN+rVV10": {"about": "The atoms within 3.9 Å of the defect at the lowest of the wall's places, in Å from it.", "atoms": ["Gd 0.000 0.000 0.000", "O -1.373 -1.230 1.260", "O -1.358 1.154 -1.407", "O 1.385 -1.179 -1.365", "O 1.254 1.199 1.489", "O 1.283 -1.624 1.230", "O 1.294 1.569 -1.312", "O -1.392 1.483 1.358", "O -1.285 -1.653 -1.304", "Zr 2.456 -0.172 2.486", "Zr -0.075 -2.593 2.468", "Zr 2.531 0.004 -2.541", "Zr -2.565 -0.030 -2.539", "Zr -2.513 2.604 -0.036", "Zr -2.636 -0.179 2.483", "Zr -0.018 2.601 -2.537", "Zr 2.561 2.582 0.036", "Zr -0.074 2.694 2.472", "Zr 0.014 -2.673 -2.521", "O 0.698 -0.792 3.525", "Zr -2.522 -2.689 0.036", "Zr 2.570 -2.668 -0.036"]}, "notes_on_the_results": {"doubts": ["At 1 of its places the flat wall was no minimum, and all or part of it moved with no barrier."]}, "run_times": ["r²SCAN+rVV10 relaxation of the unit cell in our DFT code, with starts or steps proposed by the learned potential PET-MAD, and its Berry phases (12 atoms): 42 s on 8 vCPUs (AMD EPYC).", "r²SCAN+rVV10 relaxations and elastic bands of a clean wall in our DFT code, with starts or steps proposed by the learned potential PET-MAD and a rough term for long-range fields (132 atoms): 6,799 s on 16 vCPUs (Intel Xeon).", "r²SCAN+rVV10 single points in our DFT code, with a search for lower electronic states, 3 runs (132 to 264 atoms): 1,105 to 4,439 s each on 16 vCPUs (Intel Xeon, Intel Xeon 6975P-C).", "r²SCAN+rVV10 relaxations and elastic bands of the clean wall in the defect's cell, in our DFT code, with starts or steps proposed by the learned potential PET-MAD (264 atoms): 3,686 s on 32 vCPUs (Intel Xeon).", "r²SCAN+rVV10 relaxations of the defect with the wall at one place, in our DFT code, with starts or steps proposed by the learned potential PET-MAD, 6 runs (264 atoms): 673 to 946 s each on 16 vCPUs (AMD EPYC, Intel Xeon).", "r²SCAN+rVV10 relaxations in our DFT code, where the defect's forms at the wall's places differed, from each other's: 8 s on 16 vCPUs (Intel Xeon).", "a search by the learned potential PET-MAD for forms of the defect with one anion moved far, and r²SCAN+rVV10 relaxations in our DFT code of any low ones, 6 runs: 17 to 204 s each on 16 vCPUs (AMD EPYC, Intel Xeon).", "r²SCAN+rVV10 elastic bands of one step of the wall, in our DFT code, with starts or steps proposed by the learned potential PET-MAD, 3 runs (264 atoms): 5,101 to 8,679 s each on 16 vCPUs (AMD EPYC, Intel Xeon).", "r²SCAN relaxation of the unit cell in our DFT code, with starts or steps proposed by the learned potential PET-MAD, and its Berry phases (12 atoms): 49 s on 8 vCPUs (AMD EPYC).", "r²SCAN single points in our DFT code, with a search for lower electronic states, 2 runs (264 atoms): 2,445 to 4,240 s each on 16 vCPUs (Intel Xeon).", "PBEsol relaxation of the unit cell in our DFT code, with starts or steps proposed by the learned potential PET-MAD, and its Berry phases (12 atoms): 51 s on 8 vCPUs (AMD EPYC).", "PBEsol single points in our DFT code, with a search for lower electronic states, 2 runs (264 atoms): 599 to 2,124 s each on 16 vCPUs (AMD EPYC, Intel Xeon).", "LDA relaxation of the unit cell in our DFT code, with starts or steps proposed by the learned potential PET-MAD, and its Berry phases (12 atoms): 42 s on 8 vCPUs (AMD EPYC).", "LDA single points in our DFT code, with a search for lower electronic states, 2 runs (264 atoms): 465 to 7,453 s each on 16 vCPUs (AMD EPYC, Intel Xeon).", "HSE06 relaxation of the unit cell in our DFT code, with starts or steps proposed by the learned potential PET-MAD (12 atoms): 51 s on 8 vCPUs (AMD EPYC).", "HSE06 single points in our DFT code, with a search for lower electronic states, 2 runs (264 atoms): 11,315 to 12,090 s each on 32 vCPUs (Intel Xeon)."]}